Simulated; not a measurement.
{"formula": "PtAuSb", "space_group": "C2/m", "property": "electric field gradients and quadrupole couplings", "method": {"name": "r²SCAN", "program": "dft", "known_error": "These runs use's own PAW data, which differ from the ground state's."}, "notes": ["The gradients are for atoms at rest. Vzz is the tensor's principal value of largest size. A coupling is the size of eQVzz/h, for the isotope's tabulated quadrupole moment Q (Stone, IAEA, INDC(NDS)-0833, 2021).", "Spin–orbit coupling is left out, which can move the gradients at and beside Pt, Au and Sb. In our tests it moved some heavy elements' by next to nothing, and Bi's in Bi₂Se₃ by over half.", "We haven't compared a gradient at Pt with measurement, so the known error doesn't cover it."], "caution": "Some of these results are doubtful; see the notes after them.", "structure": {"cell": {"a": 12.039, "b": 3.81, "c": 5.449, "beta": 109.5}, "sites": [["Pt", "4i", 0.1399, 0, 0.1721], ["Au", "4i", 0.4775, 0, 0.2375], ["Sb", "4i", 0.1931, 0, 0.6967]], "relaxed_in": "r²SCAN", "starting_structure": "a calculated one from the Alexandria database"}, "values": {"sites": {"Pt": {"Vzz_1e21_V_per_m2": -3.13, "asymmetry": 0.3}, "Au": {"Vzz_1e21_V_per_m2": -15.0, "asymmetry": 0.26, "Vzz_axis": "along c (towards a neighbouring Au)", "isotope": "197Au", "quadrupole_coupling_size_MHz": 198, "highest_NQR_line_MHz": 100}, "Sb": {"Vzz_1e21_V_per_m2": -4.6, "asymmetry": 0.38, "isotope": "121Sb", "quadrupole_coupling_size_MHz": 60.4, "highest_NQR_line_MHz": 17.6}}}, "ground_state": {"method": "r²SCAN", "program": "dft", "energy_above_hull_meV_per_atom": 112, "magnetic_order": "none"}, "notes_on_the_results": {"notes": ["By Löwdin's projections in the DFT code, Au's d orbitals hold 9.69 electrons, and dxy + dx²−y² − (dxz + dyz)/2 − dz² is +0.02, with z along the axis of Vzz. These counts move charge from anions to cations, so they compare only between sites with like neighbours, and to about 0.03 electron. A positive imbalance makes Vzz more positive, but uneven p orbitals, which aren't counted, often outweigh it.", "The gradient at Pt is what is left of large parts that cancel.", "The gradient at Au is less sure than the known error says. Those of linear gold(I) were 11 to 38% too small, and those of square-planar gold(III) up to 1.9 mm/s off, most of all where the measured one is near zero.", "At Pt and Sb, a coarser mesh of k-points may change the gradient by up to a quarter, or by 0.04 × 10²¹ V/m² where it is small."]}, "run_times": {"this_property": ["r²SCAN single point with electric field gradients (6 atoms, 3,645 k-points): 25 s on 16 vCPUs (Intel Xeon).", "r²SCAN single point with electric field gradients on a coarser k-mesh as a check (6 atoms, 1,728 k-points): 56 s on 4 vCPUs (Intel Xeon).", "r²SCAN single point (6 atoms, 800 k-points): 69 s on 4 vCPUs (Intel Xeon).", "Together these used 15 vCPU-minutes."]}}